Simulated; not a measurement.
{"formula": "Sr2IrSn2", "space_group": "C2/m", "property": "electric field gradients and quadrupole couplings", "method": {"name": "r²SCAN", "program": "dft", "known_error": "These runs use's own PAW data, which differ from the ground state's."}, "notes": ["The gradients are for atoms at rest. Vzz is the tensor's principal value of largest size. A coupling is the size of eQVzz/h, for the isotope's tabulated quadrupole moment Q (Stone, IAEA, INDC(NDS)-0833, 2021). A site's number counts its element's sites in the structure's order.", "Spin–orbit coupling is left out, which can move the gradients at and beside Ir and Sn. In our tests it moved some heavy elements' by next to nothing, and Bi's in Bi₂Se₃ by over half."], "caution": "Some of these results are doubtful; see the notes after them.", "structure": {"cell": {"a": 11.796, "b": 4.713, "c": 11.554, "beta": 116.97}, "sites": [["Sr", "4i", 0.0075, 0, 0.1657], ["Sr", "4i", 0.1882, 0, 0.6134], ["Ir", "4i", 0.2844, 0, 0.1611], ["Sn", "4i", 0.3172, 0, 0.94], ["Sn", "4i", 0.49, 0, 0.6252]], "relaxed_in": "r²SCAN", "starting_structure": "a calculated one from the Alexandria database"}, "values": {"sites": {"Sr1": {"Vzz_1e21_V_per_m2": -4.6, "asymmetry": 0.27, "isotope": "87Sr", "quadrupole_coupling_size_MHz": 33.9, "highest_NQR_line_MHz": 5.62}, "Sr2": {"Vzz_1e21_V_per_m2": -1.7, "asymmetry": 0.57, "isotope": "87Sr", "quadrupole_coupling_size_MHz": 12.5, "highest_NQR_line_MHz": 2.03}, "Ir": {"Vzz_1e21_V_per_m2": 16.9, "asymmetry": 0.1, "Vzz_axis": "at 88° to its shortest bond (to Sn)", "isotope": "191Ir", "quadrupole_coupling_size_MHz": 334, "highest_NQR_line_MHz": 167}, "Sn1": {"Vzz_1e21_V_per_m2": -16.6, "asymmetry": 0.64}, "Sn2": {"Vzz_1e21_V_per_m2": 14.8, "asymmetry": 0.28}}}, "ground_state": {"method": "r²SCAN", "program": "dft", "energy_above_hull_meV_per_atom": 29, "magnetic_order": "none"}, "notes_on_the_results": {"notes": ["By Löwdin's projections in the DFT code, Ir's d orbitals hold 8.23 electrons, and dxy + dx²−y² − (dxz + dyz)/2 − dz² is −0.10, with z along the axis of Vzz. These counts move charge from anions to cations, so they compare only between sites with like neighbours, and to about 0.03 electron. A positive imbalance makes Vzz more positive, but uneven p orbitals, which aren't counted, often outweigh it.", "The gradient at Ir is less sure than the known error says.", "At Sr1, Sr2, Sn1 and Sn2, a coarser mesh of k-points may change the gradient by up to a quarter, or by 0.04 × 10²¹ V/m² where it is small."]}, "run_times": {"this_property": ["r²SCAN single point with electric field gradients (10 atoms, 1,512 k-points): 1.8 min on 16 vCPUs (Intel Xeon).", "r²SCAN single point with electric field gradients on a coarser k-mesh as a check (10 atoms, 800 k-points): 3.2 min on 4 vCPUs (Intel Xeon).", "r²SCAN single point (10 atoms, 384 k-points): 21 s on 16 vCPUs (AMD EPYC).", "Together these used 47 vCPU-minutes."]}}